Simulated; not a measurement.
{"material": "amorphous SiO₂/largely crystalline HfO₂ with an oxide layer of 50% Dy and 50% Sm", "family": "dipole layers between amorphous silica and largely crystalline hafnia", "design": {"dopant": "Dy", "codopant": "Sm", "share": 50}, "added_cations_1e14_per_cm2": {"Dy": 3.63, "Sm": 3.63}, "method": "Learned potentials made this structure. NEP89 quenched the two films, and PET-MAD relaxed them, and then, with every mass set to 25 u, melted the middle of the stack at 5000 K, held it at 3200 K for 4.5 ps, cooled it to 1400 K in 9 ps and then to 100 K, and relaxed it. r²SCAN in our DFT code at 500 eV (PAW, Γ point, dipole correction) then relaxed it for up to 12 steps, towards 0.12 eV/Å. Atoms tagged 0 stayed where the potentials put them, and those tagged 2 moved as one body. The undoped stacks' and crystalline oxides' values were calculated beforehand in our DFT code, with the same PAW files. A threshold shift is the vacuum step of a blank, which is the same stack with a layer of HfO₂, less this stack's. The learned potential is poor for open 4f shells, so it melted Y in place of Dy, and only the DFT relaxation tells the two apart. There Dy is trivalent, with its 4f electrons held in the core, so their levels are left out of the gap. The learned potential is poor for open 4f shells, so it melted Y in place of Sm, and only the DFT relaxation tells the two apart. There Sm is trivalent, with its 4f electrons held in the core, so their levels are left out of the gap.", "check_against_measurements": "This method missed its check: for six elements, differences between mean shifts were 0.32 V off, where 0.25 was allowed and predicting no change gives 0.44. That supports a large change's direction, and not its size. The other quantities are unchecked. Measured with Dy alone, in other stacks: about −0.25 V from a 1 nm cap, of which an unknown share reached the interface (Van Elshocht et al., Journal of Vacuum Science and Technology B 27, 209, 2009). No measured shift was compared for Sm.", "limits": "There is no silicon channel, gate metal or fixed charge, and the layer was put at the interface by hand. The potentials have no explicit long-range electrostatics. PET-MAD's energies favour large dipoles more than r²SCAN's do, so it probably exaggerates differences between layers. The slab's free faces can set its gap. The melt's height is fixed by an assumed volume for each oxide, which the added thickness mostly repeats.", "note": "This is one small glass. Its step scatters from glass to glass by 0.6 to 1.2 V, depending on the layer, so only the mean of many is a prediction. A state's shares are as our DFT code divides it among the atoms, and another division would give other shares.", "caution": "Some of these results are doubtful; see the notes after them.", "zero_of_the_shifts": "The blank only adds HfO₂ to HfO₂, which should shift nothing, yet its vacuum step lies 0.26 ± 0.05 V from that of the stack with no layer, for an unknown cause. So the zero of these shifts is unsure by about that much, and those from the blank were mostly more negative than the measured ones.", "threshold_shift_of_all_cells_V": {"mean": -0.524, "standard_error": 0.077, "cells": 128, "mean_from_the_stack_with_no_layer": -0.259}, "r2SCAN": {"vacuum_step_hafnia_less_silica_eV": -0.799, "slab_gap_eV": 3.564, "highest_filled_state_shares": {"O": 0.95, "Si": 0.0, "Hf": 0.01, "Sm": 0.03, "Dy": 0.01}, "lowest_empty_state_shares": {"O": 0.46, "Si": 0.01, "Hf": 0.45, "Sm": 0.03, "Dy": 0.05}, "threshold_shift_V": -0.828, "largest_force_left_eV_per_angstrom": 0.118, "dopants": {"Dy": {"effective_coordination_number": 5.5, "oxygen_bond_angstrom": 2.272, "share_of_its_oxygens_on_Si": 0.32, "share_of_its_oxygens_on_Hf": 0.73}, "Sm": {"effective_coordination_number": 5.07, "oxygen_bond_angstrom": 2.32, "share_of_its_oxygens_on_Si": 0.3, "share_of_its_oxygens_on_Hf": 0.7}}, "Si_O_Si_bridges": 43, "oxygens_on_one_Si": 10, "O_O_bonds": 0}, "structure_from_the_learned_potentials": {"cell_angstrom": [10.5, 10.5, 29.0], "elements": "O O O Si O Si Si Si O O O O O O Si O Si Si O O O O O O Si O Si O O Si Si Si O Si O O O Si Si O O O O O O O O Si O O O Si O Si O O O O O O Si O Si O Si O Si O Si O Si O O O O O O O Hf O O O O O O Hf Hf Hf O Hf O Hf O O Hf O O O O O O O O O O Hf O O Hf O O O O Hf O Hf Hf O O O O Hf O Hf O O Hf O O O Hf Hf O O Hf Hf Hf Hf O Hf Hf O O Hf Sm Dy O O Sm O Dy Sm O O O O Dy Sm O O O O O Dy", "tags": "10100011111111100111100011000101010111110011101110101110000000100111000011211211212212221111122212121121122211221111222221211221111121222221222111111111111111111111", "positions_angstrom": [[5.521, 7.642, 11.258], [4.009, 0.845, 5.629], [4.079, 1.809, 12.988], [4.506, 9.771, 5.744], [3.148, 3.468, 6.097], [2.521, 4.906, 6.693], [3.597, 4.978, 9.631], [8.963, 2.988, 9.141], [4.822, 9.964, 12.23], [10.434, 6.132, 10.842], [6.621, 2.991, 12.665], [9.183, 7.802, 12.299], [2.558, 5.882, 10.464], [7.334, 9.432, 11.856], [2.676, 1.752, 16.088], [4.399, 2.02, 7.989], [7.486, 9.611, 5.936], [4.16, 2.087, 9.624], [0.801, 8.884, 14.28], [3.375, 0.913, 10.466], [9.872, 10.451, 11.872], [7.993, 0.663, 5.794], [10.472, 0.589, 6.179], [8.596, 8.468, 5.521], [5.86, 9.227, 11.245], [7.668, 6.449, 10.386], [9.773, 7.464, 6.077], [3.448, 8.718, 5.033], [9.188, 4.302, 8.207], [3.619, 0.603, 12.057], [3.411, 1.947, 6.692], [8.924, 6.305, 11.468], [0.634, 7.739, 5.188], [9.499, 1.581, 11.527], [2.069, 1.305, 7.35], [2.289, 10.29, 12.606], [1.856, 7.617, 12.24], [8.875, 9.2, 11.475], [1.379, 6.893, 10.856], [7.7, 3.509, 10.04], [2.666, 6.396, 5.985], [0.243, 10.16, 8.574], [9.122, 8.779, 9.934], [3.335, 3.432, 9.972], [9.858, 2.328, 12.883], [9.349, 5.873, 6.004], [5.807, 9.78, 9.718], [2.104, 8.811, 13.308], [1.208, 8.059, 9.748], [8.902, 1.745, 8.073], [5.591, 2.117, 10.334], [9.834, 4.478, 6.718], [5.143, 5.318, 10.049], [6.893, 2.58, 11.13], [10.065, 2.394, 10.224], [1.863, 9.152, 6.873], [10.144, 7.732, 7.654], [6.03, 9.548, 5.163], [9.42, 3.087, 5.913], [0.948, 4.583, 6.867], [9.185, 1.55, 6.472], [3.348, 5.159, 8.05], [6.068, 6.645, 10.082], [7.209, 9.273, 7.498], [2.166, 7.961, 5.759], [7.929, 1.329, 11.213], [10.42, 8.639, 8.962], [8.63, 5.232, 12.553], [1.078, 0.036, 7.234], [4.611, 9.432, 7.342], [5.838, 8.989, 8.296], [5.655, 7.423, 8.685], [8.49, 9.744, 18.47], [3.586, 9.592, 17.156], [1.572, 4.223, 23.915], [10.415, 5.425, 15.006], [8.147, 7.464, 19.557], [4.01, 0.714, 23.964], [9.816, 8.125, 18.466], [9.02, 9.875, 15.257], [1.607, 2.476, 21.958], [10.412, 7.888, 16.556], [1.57, 0.723, 23.911], [6.823, 7.718, 23.915], [5.664, 2.302, 18.226], [5.448, 4.217, 22.441], [0.2, 4.22, 22.439], [8.116, 5.966, 23.539], [0.277, 4.191, 20.3], [5.587, 2.302, 14.349], [1.657, 0.474, 15.873], [4.443, 3.983, 18.254], [2.587, 7.089, 17.051], [4.013, 4.216, 23.965], [5.448, 0.715, 22.442], [9.261, 0.719, 23.967], [5.454, 7.542, 16.252], [1.609, 9.468, 21.957], [5.728, 9.447, 18.242], [9.264, 4.218, 23.965], [0.943, 9.45, 18.139], [4.387, 4.592, 16.417], [9.579, 2.471, 22.149], [5.243, 5.942, 18.395], [7.707, 6.246, 15.098], [8.114, 9.466, 23.54], [9.584, 9.471, 22.151], [4.331, 2.466, 22.152], [7.023, 9.247, 19.8], [8.444, 2.346, 18.547], [6.858, 5.969, 21.956], [9.582, 5.968, 22.146], [0.488, 3.439, 17.752], [6.317, 5.606, 16.292], [3.209, 0.564, 19.842], [9.432, 4.274, 18.665], [8.113, 2.468, 23.542], [4.333, 9.465, 22.149], [6.859, 9.462, 21.958], [6.823, 4.22, 23.912], [1.572, 7.717, 23.909], [4.522, 0.618, 18.433], [1.609, 5.965, 21.953], [1.792, 9.594, 19.943], [0.371, 7.96, 20.262], [4.333, 5.966, 22.149], [0.197, 0.722, 22.442], [6.05, 0.669, 20.182], [0.5, 0.651, 20.34], [5.568, 4.112, 20.175], [1.706, 8.849, 16.309], [6.988, 2.587, 19.854], [9.264, 7.716, 23.962], [6.519, 0.71, 15.034], [0.2, 7.717, 22.437], [5.451, 7.715, 22.442], [2.864, 5.965, 23.537], [2.863, 2.468, 23.54], [4.013, 7.715, 23.966], [6.839, 5.909, 19.777], [2.864, 9.464, 23.539], [6.856, 2.466, 21.959], [6.82, 0.717, 23.912], [4.298, 7.744, 18.038], [10.455, 0.729, 14.369], [9.391, 7.508, 14.707], [7.603, 5.2, 17.857], [2.091, 3.029, 15.348], [1.519, 2.462, 19.547], [3.03, 7.946, 19.617], [8.776, 4.033, 14.318], [1.448, 4.863, 16.322], [10.388, 6.075, 18.366], [6.629, 3.757, 15.285], [4.187, 1.265, 15.64], [8.092, 4.323, 20.246], [1.627, 6.093, 19.753], [8.191, 0.823, 16.651], [3.046, 2.07, 17.708], [2.791, 4.36, 19.166], [5.726, 7.705, 20.282], [9.317, 2.168, 15.518], [3.23, 8.624, 14.469], [5.018, 9.514, 15.326]]}, "structure_after_r2SCAN": {"cell_angstrom": [10.5, 10.5, 29.0], "elements": "O O O Si O Si Si Si O O O O O O Si O Si Si O O O O O O Si O Si O O Si Si Si O Si O O O Si Si O O O O O O O O Si O O O Si O Si O O O O O O Si O Si O Si O Si O Si O Si O O O O O O O Hf O O O O O O Hf Hf Hf O Hf O Hf O O Hf O O O O O O O O O O Hf O O Hf O O O O Hf O Hf Hf O O O O Hf O Hf O O Hf O O O Hf Hf O O Hf Hf Hf Hf O Hf Hf O O Hf Sm Dy O O Sm O Dy Sm O O O O Dy Sm O O O O O Dy", "tags": "10100011111111100111100011000101010111110011101110101110000000100111000011211211212212221111122212121121122211221111222221211221111121222221222111111111111111111111", "positions_angstrom": [[5.492, 7.604, 11.255], [4.009, 0.845, 5.629], [3.851, 1.742, 12.822], [4.506, 9.771, 5.744], [3.148, 3.468, 6.097], [2.521, 4.906, 6.693], [3.538, 4.925, 9.628], [8.935, 2.99, 9.134], [4.7, 9.904, 12.166], [10.317, 6.002, 10.76], [6.581, 2.804, 12.621], [9.126, 7.769, 12.169], [2.446, 5.801, 10.404], [7.265, 9.418, 11.872], [2.397, 1.451, 15.972], [4.399, 2.02, 7.989], [7.486, 9.611, 5.936], [4.085, 2.026, 9.607], [0.562, 8.69, 14.171], [3.268, 0.81, 10.352], [9.806, 10.42, 11.815], [7.993, 0.663, 5.794], [10.472, 0.589, 6.179], [8.596, 8.468, 5.521], [5.802, 9.195, 11.237], [7.606, 6.393, 10.297], [9.773, 7.464, 6.077], [3.448, 8.718, 5.033], [9.188, 4.302, 8.207], [3.448, 0.47, 11.951], [3.411, 1.947, 6.692], [8.828, 6.266, 11.395], [0.634, 7.739, 5.188], [9.428, 1.54, 11.45], [2.069, 1.305, 7.35], [2.145, 10.117, 12.496], [1.715, 7.428, 12.22], [8.79, 9.186, 11.414], [1.252, 6.781, 10.811], [7.64, 3.476, 10.018], [2.666, 6.396, 5.985], [0.243, 10.16, 8.574], [9.007, 8.816, 9.853], [3.27, 3.376, 9.958], [9.639, 2.306, 12.817], [9.349, 5.873, 6.004], [5.788, 9.765, 9.717], [1.893, 8.665, 13.243], [1.09, 8.021, 9.785], [8.902, 1.745, 8.073], [5.51, 2.04, 10.316], [9.834, 4.478, 6.718], [5.069, 5.297, 10.06], [6.84, 2.478, 11.062], [10.046, 2.411, 10.209], [1.863, 9.152, 6.873], [10.144, 7.732, 7.654], [6.03, 9.548, 5.163], [9.42, 3.087, 5.913], [0.948, 4.583, 6.867], [9.185, 1.55, 6.472], [3.348, 5.159, 8.05], [6.007, 6.614, 10.064], [7.209, 9.273, 7.498], [2.166, 7.961, 5.759], [7.892, 1.237, 11.014], [10.357, 8.653, 8.961], [8.469, 5.334, 12.589], [1.078, 0.036, 7.234], [4.611, 9.432, 7.342], [5.838, 8.989, 8.296], [5.655, 7.423, 8.685], [8.163, 9.412, 18.419], [3.274, 9.307, 17.102], [1.149, 3.889, 23.798], [10.084, 5.17, 14.878], [7.756, 7.116, 19.397], [3.588, 0.38, 23.848], [9.451, 7.792, 18.312], [8.78, 9.648, 15.202], [1.184, 2.142, 21.841], [10.092, 7.57, 16.406], [1.148, 0.389, 23.794], [6.401, 7.383, 23.799], [5.343, 1.979, 18.098], [5.026, 3.883, 22.325], [-0.222, 3.886, 22.323], [7.694, 5.632, 23.423], [-0.109, 3.897, 20.185], [5.336, 2.04, 14.215], [1.394, 0.163, 15.866], [4.072, 3.662, 18.091], [2.28, 6.832, 16.936], [3.591, 3.882, 23.849], [5.026, 0.381, 22.326], [8.839, 0.385, 23.85], [5.105, 7.252, 16.181], [1.186, 9.134, 21.84], [5.442, 9.168, 18.098], [8.842, 3.884, 23.848], [0.576, 9.117, 18.033], [4.021, 4.273, 16.268], [9.157, 2.137, 22.033], [4.879, 5.62, 18.25], [7.395, 6.004, 15.065], [7.692, 9.132, 23.424], [9.162, 9.137, 22.035], [3.909, 2.132, 22.035], [6.677, 8.91, 19.688], [8.111, 2.022, 18.539], [6.436, 5.634, 21.839], [9.16, 5.634, 22.029], [0.04, 3.07, 17.62], [5.963, 5.338, 16.188], [2.804, 0.226, 19.722], [9.048, 3.963, 18.564], [7.691, 2.134, 23.425], [3.911, 9.131, 22.032], [6.437, 9.128, 21.842], [6.401, 3.886, 23.795], [1.15, 7.382, 23.792], [4.196, 0.301, 18.385], [1.187, 5.63, 21.836], [1.404, 9.249, 19.841], [-0.039, 7.625, 20.134], [3.911, 5.632, 22.032], [-0.225, 0.387, 22.325], [5.631, 0.341, 20.079], [0.071, 0.273, 20.239], [5.143, 3.793, 20.053], [1.377, 8.565, 16.217], [6.604, 2.281, 19.756], [8.842, 7.382, 23.845], [6.217, 0.424, 14.858], [-0.222, 7.383, 22.32], [5.029, 7.381, 22.325], [2.442, 5.631, 23.421], [2.441, 2.133, 23.424], [3.591, 7.381, 23.849], [6.444, 5.585, 19.657], [2.442, 9.13, 23.423], [6.434, 2.132, 21.842], [6.398, 0.382, 23.795], [3.961, 7.448, 17.964], [10.214, 0.621, 14.335], [9.121, 7.173, 14.524], [7.227, 4.857, 17.753], [1.684, 2.644, 15.211], [1.106, 2.096, 19.391], [2.642, 7.611, 19.521], [8.41, 3.832, 14.194], [1.134, 4.592, 16.26], [10.056, 5.737, 18.214], [6.275, 3.52, 15.168], [3.887, 1.002, 15.458], [7.686, 4.019, 20.15], [1.246, 5.778, 19.652], [7.814, 0.561, 16.592], [2.778, 1.785, 17.579], [2.356, 4.125, 18.826], [5.326, 7.391, 20.131], [8.9, 2.017, 15.429], [3.003, 8.447, 14.395], [4.748, 9.256, 15.32]]}, "notes_on_the_results": {"known_limit": "Where our DFT code holds a lanthanide's 4f shell in the core, it uses pslibrary's PAW files with an added f projector. That projector was set by agreement with VASP, so a repeat in VASP isn't wholly independent. "}, "run_times": ["melt and quench of 2 cells with the learned potential PET-MAD, 64 runs (164 atoms): 3,714 to 6,602 s each on 4 vCPUs (AMD EPYC).", "r²SCAN relaxation in our DFT code, 128 runs (164 atoms): 125 to 1,239 s each on 16 vCPUs (AMD EPYC, Intel Xeon).", "HSE06 single point in our DFT code, 4 runs (164 atoms): 522 to 854 s each on 16 vCPUs (AMD EPYC, Intel Xeon)."]}